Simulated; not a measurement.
{"material": "amorphous SiO₂/largely crystalline HfO₂ with an oxide layer of 75% Li and 25% W", "family": "dipole layers between amorphous silica and largely crystalline hafnia", "design": {"dopant": "Li", "codopant": "W", "share": 25}, "added_cations_1e14_per_cm2": {"Li": 5.44, "W": 1.81}, "method": "Learned potentials made this structure. NEP89 quenched the two films, and PET-MAD relaxed them, and then, with every mass set to 25 u, melted the middle of the stack at 5000 K, held it at 3200 K for 4.5 ps, cooled it to 1400 K in 9 ps and then to 100 K, and relaxed it. r²SCAN at 500 eV (PAW, Γ point, dipole correction) then relaxed it for up to 12 steps, towards 0.12 eV/Å. Atoms tagged 0 stayed where the potentials put them, and those tagged 2 moved as one body. The undoped stacks' and crystalline oxides' values were calculated beforehand in the DFT code, with the same PAW files. A threshold shift is the vacuum step of a blank, which is the same stack with a layer of HfO₂, less this stack's.", "check_against_measurements": "This method missed its check: for six elements, differences between mean shifts were 0.32 V off, where 0.25 was allowed and predicting no change gives 0.44. That supports a large change's direction, and not its size. The other quantities are unchecked. No measured shift was compared for Li. No measured shift was compared for W.", "limits": "There is no silicon channel, gate metal or fixed charge, and the layer was put at the interface by hand. The potentials have no explicit long-range electrostatics. PET-MAD's energies favour large dipoles more than r²SCAN's do, so it probably exaggerates differences between layers. The slab's free faces can set its gap. The melt's height is fixed by an assumed volume for each oxide, which the added thickness mostly repeats.", "note": "This is one small glass. Its step scatters from glass to glass by 0.6 to 1.2 V, depending on the layer, so only the mean of many is a prediction. A state's shares are as the DFT code divides it among the atoms, and another division would give other shares.", "zero_of_the_shifts": "The blank only adds HfO₂ to HfO₂, which should shift nothing, yet its vacuum step lies 0.26 ± 0.05 V from that of the stack with no layer, for an unknown cause. So the zero of these shifts is unsure by about that much, and those from the blank were mostly more negative than the measured ones.", "threshold_shift_of_all_cells_V": {"mean": -0.741, "standard_error": 0.079, "cells": 127, "mean_from_the_stack_with_no_layer": -0.474}, "r2SCAN": {"vacuum_step_hafnia_less_silica_eV": -0.295, "slab_gap_eV": 2.596, "highest_filled_state_shares": {"O": 0.96, "Si": 0.0, "Hf": 0.04, "W": 0.0, "Li": 0.0}, "lowest_empty_state_shares": {"O": 0.37, "Si": 0.01, "Hf": 0.03, "W": 0.58, "Li": 0.01}, "threshold_shift_V": -1.38, "largest_force_left_eV_per_angstrom": 0.109, "dopants": {"Li": {"effective_coordination_number": 3.15, "oxygen_bond_angstrom": 1.958, "share_of_its_oxygens_on_Si": 0.62, "share_of_its_oxygens_on_Hf": 0.62}, "W": {"effective_coordination_number": 5.22, "oxygen_bond_angstrom": 1.881, "share_of_its_oxygens_on_Si": 0.18, "share_of_its_oxygens_on_Hf": 0.82}}, "Si_O_Si_bridges": 42, "oxygens_on_one_Si": 12, "O_O_bonds": 0}, "structure_from_the_learned_potentials": {"cell_angstrom": [10.5, 10.5, 28.0], "elements": "O O O Si O O O Si Si Si O O O O Si O O O O O O O O O O Si Si O O O Si Si O Si O O Si O O O Si Si Si O Si O O Si O O O O O O O O Si O Si O O Si Si O Si O Si Si O Si O O O Hf O O Hf O O Hf O O O Hf O O Hf Hf Hf O O Hf Hf O O O Hf Hf O O O O O O O Hf O Hf Hf Hf O O O O O O O Hf O O Hf O O Hf O Hf O O O Hf Hf O Hf O O O O O O O O Hf Hf O O O W O O O Li O Li O Li O W Li Li O Li", "tags": "10011101101011011000001010011010111000100000101001110010001011000011011122122111111212222111221121222212211112121222111122112111111121211222212111111111111111111", "positions_angstrom": [[6.162, 1.105, 10.964], [8.244, 7.063, 5.0], [1.873, 1.411, 6.819], [2.676, 5.237, 11.186], [3.46, 6.161, 12.23], [2.254, 6.325, 10.029], [1.326, 9.439, 7.088], [6.749, 7.754, 12.882], [0.136, 2.992, 9.281], [7.905, 9.722, 8.295], [6.962, 6.452, 11.905], [9.821, 8.393, 6.278], [5.375, 2.392, 13.037], [1.348, 4.658, 11.93], [4.308, 3.884, 6.208], [9.958, 10.222, 12.903], [3.666, 4.159, 10.443], [9.495, 9.501, 8.625], [7.973, 9.884, 5.085], [5.726, 4.216, 5.485], [7.394, 2.097, 5.352], [3.8, 10.243, 7.313], [8.05, 1.611, 12.533], [7.485, 3.846, 7.402], [6.908, 9.18, 12.09], [7.238, 3.66, 5.789], [0.405, 1.994, 6.568], [0.077, 2.172, 10.643], [7.726, 7.717, 14.152], [1.698, 5.361, 7.555], [3.919, 1.488, 13.16], [2.68, 9.256, 7.936], [1.743, 3.404, 9.001], [3.138, 10.009, 10.982], [7.517, 5.573, 9.515], [7.784, 0.582, 7.414], [1.443, 4.853, 6.024], [3.001, 4.612, 5.514], [4.12, 5.626, 14.623], [8.394, 4.509, 5.01], [8.338, 4.94, 8.259], [3.43, 1.327, 7.209], [1.965, 6.646, 8.494], [0.536, 7.417, 8.551], [6.668, 2.26, 11.997], [4.382, 4.26, 7.812], [9.595, 4.244, 9.107], [0.031, 8.687, 7.681], [7.431, 8.528, 7.257], [2.411, 9.74, 9.496], [3.376, 0.972, 11.66], [4.208, 0.194, 14.103], [0.649, 3.451, 5.932], [0.347, 5.81, 5.221], [7.014, 9.64, 9.585], [4.195, 2.248, 6.121], [9.213, 5.822, 5.536], [9.158, 5.789, 7.163], [6.155, 9.98, 10.901], [9.852, 1.128, 5.688], [4.64, 9.407, 10.779], [9.144, 0.98, 13.572], [8.248, 0.815, 5.861], [3.086, 7.684, 7.876], [8.273, 8.459, 5.841], [10.147, 2.132, 7.964], [3.876, 6.872, 13.631], [3.385, 3.461, 8.978], [3.798, 1.894, 8.681], [7.711, 5.23, 11.126], [2.056, 9.213, 11.889], [6.978, 3.778, 11.468], [9.171, 1.044, 20.724], [5.248, 9.88, 21.425], [3.214, 1.191, 16.465], [3.974, 2.738, 22.623], [5.447, 6.201, 21.112], [0.4, 10.124, 18.833], [9.493, 7.972, 20.289], [9.269, 2.262, 15.982], [1.054, 4.851, 14.451], [5.728, 0.853, 17.0], [0.132, 7.106, 14.485], [2.867, 7.763, 22.369], [5.544, 2.403, 18.925], [1.079, 4.414, 20.93], [5.341, 2.667, 21.082], [7.801, 1.001, 22.26], [0.41, 6.41, 20.912], [8.374, 0.773, 14.987], [0.496, 1.646, 16.558], [7.012, 0.608, 18.571], [2.627, 4.416, 22.232], [3.428, 9.718, 22.818], [8.901, 3.698, 20.429], [7.142, 6.976, 20.034], [0.009, 2.612, 21.189], [1.53, 1.018, 18.097], [6.046, 8.149, 21.914], [6.896, 5.988, 22.61], [3.833, 4.321, 20.587], [6.361, 4.386, 20.705], [9.34, 4.307, 16.442], [8.761, 9.522, 22.223], [1.173, 8.358, 21.46], [8.152, 6.319, 15.494], [6.992, 6.835, 17.178], [3.389, 9.674, 15.646], [9.636, 3.91, 18.537], [8.022, 7.622, 21.784], [0.398, 2.416, 19.164], [9.17, 2.67, 22.742], [1.532, 9.997, 15.001], [1.496, 2.746, 22.794], [1.597, 6.172, 22.673], [1.151, 0.755, 21.254], [4.579, 6.169, 18.589], [8.434, 7.455, 18.513], [9.653, 6.973, 16.837], [9.002, 5.183, 13.971], [10.258, 9.851, 20.661], [3.901, 7.791, 20.711], [5.39, 9.549, 19.247], [2.763, 4.996, 18.76], [6.185, 0.058, 23.0], [5.054, 6.065, 16.524], [4.517, 8.07, 16.559], [0.98, 4.488, 17.819], [5.218, 7.721, 13.397], [4.002, 8.309, 18.619], [0.908, 8.801, 13.547], [2.996, 2.653, 18.461], [7.933, 4.314, 22.108], [8.062, 9.481, 18.466], [6.464, 0.939, 20.696], [1.942, 6.562, 19.498], [10.202, 2.168, 13.982], [6.695, 2.753, 22.59], [9.326, 6.047, 22.12], [3.851, 0.941, 20.746], [4.052, 6.029, 22.631], [0.756, 5.753, 16.265], [2.726, 1.137, 22.393], [8.33, 2.091, 17.797], [4.717, 3.781, 16.578], [9.61, 5.795, 19.182], [10.474, 5.673, 13.053], [2.81, 7.948, 14.239], [0.336, 7.233, 12.126], [2.799, 9.63, 17.752], [5.514, 4.163, 14.253], [2.71, 5.906, 16.826], [1.476, 1.538, 14.864], [9.28, 5.231, 11.575], [1.202, 7.934, 10.682], [2.785, 2.47, 13.706], [4.496, 2.225, 17.414], [2.789, 4.185, 14.368], [0.99, 2.686, 12.335], [6.526, 5.232, 15.339], [10.026, 0.497, 11.014]]}, "structure_after_r2SCAN": {"cell_angstrom": [10.5, 10.5, 28.0], "elements": "O O O Si O O O Si Si Si O O O O Si O O O O O O O O O O Si Si O O O Si Si O Si O O Si O O O Si Si Si O Si O O Si O O O O O O O O Si O Si O O Si Si O Si O Si Si O Si O O O Hf O O Hf O O Hf O O O Hf O O Hf Hf Hf O O Hf Hf O O O Hf Hf O O O O O O O Hf O Hf Hf Hf O O O O O O O Hf O O Hf O O Hf O Hf O O O Hf Hf O Hf O O O O O O O O Hf Hf O O O W O O O Li O Li O Li O W Li Li O Li", "tags": "10011101101011011000001010011010111000100000101001110010001011000011011122122111111212222111221121222212211112121222111122112111111121211222212111111111111111111", "positions_angstrom": [[6.135, 1.123, 10.904], [8.244, 7.063, 5.0], [1.873, 1.411, 6.819], [2.684, 5.254, 11.176], [3.47, 6.222, 12.173], [2.252, 6.328, 10.016], [1.326, 9.439, 7.088], [6.751, 7.774, 12.853], [0.144, 3.002, 9.27], [7.905, 9.722, 8.295], [6.957, 6.475, 11.869], [9.821, 8.393, 6.278], [5.359, 2.438, 12.958], [1.351, 4.678, 11.896], [4.308, 3.884, 6.208], [9.926, 10.255, 12.832], [3.662, 4.164, 10.436], [9.495, 9.501, 8.625], [7.973, 9.884, 5.085], [5.726, 4.216, 5.485], [7.394, 2.097, 5.352], [3.8, 10.243, 7.313], [8.037, 1.645, 12.425], [7.485, 3.846, 7.402], [6.905, 9.204, 12.064], [7.238, 3.66, 5.789], [0.405, 1.994, 6.568], [0.103, 2.182, 10.627], [7.735, 7.722, 14.106], [1.698, 5.361, 7.555], [3.894, 1.56, 13.087], [2.68, 9.256, 7.936], [1.748, 3.406, 8.972], [3.126, 10.05, 10.96], [7.515, 5.6, 9.484], [7.784, 0.582, 7.414], [1.443, 4.853, 6.024], [3.001, 4.612, 5.514], [4.083, 5.691, 14.57], [8.394, 4.509, 5.01], [8.338, 4.94, 8.259], [3.43, 1.327, 7.209], [1.965, 6.646, 8.494], [0.536, 7.417, 8.551], [6.648, 2.292, 11.92], [4.382, 4.26, 7.812], [9.601, 4.244, 9.08], [0.031, 8.687, 7.681], [7.431, 8.528, 7.257], [2.406, 9.767, 9.477], [3.351, 1.034, 11.589], [4.168, 0.262, 14.018], [0.649, 3.451, 5.932], [0.347, 5.81, 5.221], [6.997, 9.639, 9.566], [4.195, 2.248, 6.121], [9.213, 5.822, 5.536], [9.158, 5.789, 7.163], [6.142, 9.996, 10.881], [9.852, 1.128, 5.688], [4.623, 9.433, 10.77], [9.119, 1.026, 13.48], [8.248, 0.815, 5.861], [3.086, 7.684, 7.876], [8.273, 8.459, 5.841], [10.147, 2.132, 7.964], [3.859, 6.936, 13.578], [3.386, 3.46, 8.977], [3.798, 1.894, 8.681], [7.716, 5.26, 11.095], [2.033, 9.266, 11.853], [6.97, 3.805, 11.39], [9.088, 1.158, 20.595], [5.165, 9.994, 21.296], [3.098, 1.282, 16.346], [3.891, 2.852, 22.493], [5.364, 6.315, 20.983], [0.305, 10.211, 18.694], [9.415, 8.084, 20.164], [9.18, 2.379, 15.851], [1.027, 4.906, 14.418], [5.608, 0.94, 16.874], [0.104, 7.15, 14.425], [2.784, 7.877, 22.24], [5.46, 2.517, 18.792], [0.996, 4.528, 20.8], [5.258, 2.782, 20.953], [7.718, 1.115, 22.131], [0.327, 6.524, 20.783], [8.321, 0.855, 14.884], [0.395, 1.773, 16.45], [6.916, 0.717, 18.445], [2.544, 4.531, 22.103], [3.345, 9.832, 22.688], [8.822, 3.812, 20.296], [7.066, 7.087, 19.909], [-0.074, 2.726, 21.06], [1.421, 1.111, 17.981], [5.964, 8.263, 21.785], [6.813, 6.102, 22.48], [3.75, 4.435, 20.458], [6.279, 4.5, 20.576], [9.221, 4.442, 16.336], [8.678, 9.636, 22.094], [1.09, 8.472, 21.33], [8.125, 6.297, 15.455], [6.936, 6.903, 17.086], [3.35, 9.749, 15.573], [9.563, 4.017, 18.413], [7.939, 7.736, 21.655], [0.312, 2.515, 19.039], [9.087, 2.785, 22.613], [1.482, 10.052, 14.937], [1.413, 2.861, 22.665], [1.515, 6.286, 22.544], [1.068, 0.869, 21.125], [4.526, 6.25, 18.506], [8.371, 7.578, 18.401], [9.604, 7.099, 16.755], [8.977, 5.223, 13.882], [10.176, 9.965, 20.532], [3.818, 7.905, 20.582], [5.305, 9.661, 19.124], [2.681, 5.095, 18.669], [6.102, 0.172, 22.871], [5.024, 6.145, 16.46], [4.48, 8.156, 16.467], [0.916, 4.594, 17.701], [5.218, 7.759, 13.365], [3.932, 8.396, 18.509], [0.87, 8.85, 13.501], [2.91, 2.716, 18.381], [7.85, 4.428, 21.978], [7.976, 9.605, 18.37], [6.381, 1.053, 20.566], [1.877, 6.67, 19.383], [10.176, 2.216, 13.868], [6.612, 2.867, 22.461], [9.243, 6.161, 21.991], [3.768, 1.055, 20.617], [3.969, 6.143, 22.502], [0.74, 5.908, 16.187], [2.644, 1.251, 22.264], [8.236, 2.198, 17.65], [4.57, 3.865, 16.454], [9.546, 5.902, 19.059], [10.463, 5.701, 12.992], [2.784, 8.014, 14.158], [0.318, 7.258, 12.067], [2.732, 9.716, 17.647], [5.426, 4.234, 14.191], [2.657, 6.065, 16.749], [1.435, 1.602, 14.799], [9.29, 5.238, 11.497], [1.206, 7.969, 10.654], [2.77, 2.556, 13.626], [4.38, 2.312, 17.307], [2.764, 4.222, 14.447], [0.986, 2.725, 12.313], [6.482, 5.24, 15.291], [10.033, 0.51, 10.962]]}, "run_times": ["melt and quench of 2 cells with the learned potential PET-MAD, 64 runs (161 atoms): 2,930 to 5,419 s each on 4 vCPUs (AMD EPYC, Intel Xeon).", "r²SCAN relaxation, 127 runs (161 atoms): 95 to 744 s each on 16 vCPUs (AMD EPYC, Intel Xeon).", "HSE06 single point, 4 runs (161 atoms): 447 to 603 s each on 16 vCPUs (AMD EPYC, Intel Xeon)."]}